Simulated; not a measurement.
{"formula": "Ti2Mn4Al3", "space_group": "P-3m1", "property": "magnetic ground state among collinear orders", "method": {"name": "r²SCAN", "program": "dft", "known_error": "On metals of V to Ni other than oxides and halides in our tests, it told rightly whether a magnet has a net moment or is an antiferromagnet in 82 of 96, made strong magnets' net moments 14% too large on average, and gave moments to 13 of 22 that have no magnetic order. Its competing phases and elements may have used any of our builds. Put on one zero, their energies agreed within 0.13 meV per atom in nine of ten, but about one magnetic run in fifty ended in another state."}, "notes": ["The moments are spins alone, and a site's is that within a sphere whose radius is about 0.4 of its atom's shortest bond.", "A label such as Mn1 counts that element's sites, in the structure's order.", "Plain r²SCAN's moments in the antiferromagnetic metals that we tested were about right where the measured ones are large, but 1 to 2 μB too high where those are about 2 μB or less. Plain r²SCAN also gives moments, small or large, to many metals that have no magnetic order.", "r²SCAN's large moments on Mn made several metals' volumes over 5% too large in our tests."], "caution": "Some of these results are doubtful; see the notes after them.", "values": {"magnetic_order": "antiferromagnetic", "kind_of_order_is_decided_in_this_method": true, "net_moment_μB_per_formula_unit": 0.0, "site_moments_μB": {"Ti": [1.12, -1.12], "Mn1": [3.11, -3.11], "Mn2": [2.78, -2.78], "Al1": [0.1, -0.1]}, "list_of_orders": [{"order": "the ground state's order (spins opposed in all of the Mn2–Ti pairs at 2.61 Å, all of the Mn1–Mn1 pairs at 2.62 Å, all of the Mn2–Ti pairs at 2.63 Å and all of the Mn1–Ti pairs at 2.66 Å)", "energy_meV_per_magnetic_atom": -124}, {"order": "spins opposed in none of the Mn2–Ti pairs at 2.61 Å, all of the Mn1–Mn1 pairs at 2.62 Å, all of the Mn2–Ti pairs at 2.63 Å and all of the Mn1–Ti pairs at 2.66 Å", "energy_meV_per_magnetic_atom": -51}, {"order": "Mn opposed to Ti (spins opposed in all of the Mn2–Ti pairs at 2.61 Å, none of the Mn1–Mn1 pairs at 2.62 Å, all of the Mn2–Ti pairs at 2.63 Å and all of the Mn1–Ti pairs at 2.66 Å)", "energy_meV_per_magnetic_atom": 0}]}, "structure": {"cell": {"a": 4.299, "c": 7.984}, "sites": [["Ti", "2d", "1/3", "2/3", 0.2175], ["Mn", "2c", 0, 0, 0.3357], ["Mn", "2d", "1/3", "2/3", 0.8904], ["Al", "1a", 0, 0, 0], ["Al", "2d", "1/3", "2/3", 0.5704]], "relaxed_in": "r²SCAN", "starting_structure": "a calculated one from the Alexandria database"}, "ground_state": {"method": "r²SCAN", "program": "dft", "energy_above_hull_meV_per_atom": 23}, "notes_on_the_results": {"notes": ["By their coarse meshes of k-points, the list's energies can be several meV off.", "Spins are opposed in all of the Mn1–Mn1 pairs at 2.62 Å and in none of the Mn2–Mn2 pairs at 3.04 Å.", "This is the lowest state found from 34 collinear starts. The list's distances and energies, per Mn, are from rougher runs with fewer k-points, on one structure close to the final one. With the two compared states relaxed and with the full k-points, this state lies 189 meV per Mn below the state whose large Mn spins are parallel. The list leaves out further states, from +269 up.", "In the relaxed state with parallel spins, an ion's moment is under half of its size here, so that difference isn't a coupling of the spins."]}}